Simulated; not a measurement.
{"formula": "Na2In2SnSe6", "space_group": "C2/m", "property": "spin–orbit splittings at the band edges", "method": {"name": "r²SCAN with spin–orbit coupling", "program": "dft", "known_error": "In our tests on 11 semiconductors with no atom heavier than tellurium, r²SCAN's split-off energies were typically 5% under the measured ones (in Carrier and Wei, arXiv:cond-mat/0403409), while its gaps are usually too narrow, and its spin splittings have had only one test against measurement (Sakano et al., arXiv:1205.3005)."}, "notes": ["The bands, and so the gap, were made self-consistent with spin–orbit coupling, with no atom moved.", "The crystal has an inversion, which with time reversal keeps every level twofold, so no band's spins are split.", "Coordinates of k are in the reciprocal axes of the conventional cell.", "The remaining notes are on the crystal's structure and ground state.", "The gap in r²SCAN+rVV10 is typically 20 to 30% too narrow, by our tests."], "structure": {"cell": {"a": 6.79, "b": 11.769, "c": 7.368, "beta": 108.03}, "sites": [["Na", "4g", 0, 0.1663, 0], ["In", "4h", 0, 0.3292, 0.5], ["Sn", "2c", 0, 0, 0.5], ["Se", "4i", 0.2532, 0, 0.2835], ["Se", "8j", 0.2391, 0.1639, 0.7238]], "relaxed_in": "r²SCAN+rVV10", "starting_structure": "a calculated one from the Alexandria database"}, "values": {"r²SCAN_gap_without_the_coupling_eV": 1.19, "r²SCAN_gap_with_the_coupling_eV": 1.17, "valence_top_at": "zone-boundary point k = (0, 0, 0.5)", "conduction_bottom_at": "zone-boundary point k = (0.5, 0.5, −0.5)", "valence_spin_splitting_meV": 0, "valence_spin_splitting_coefficient_α_eV_Å": 0, "conduction_spin_splitting_meV": 0, "conduction_spin_splitting_coefficient_α_eV_Å": 0}, "ground_state": {"method": "r²SCAN+rVV10", "program": "dft", "energy_above_hull_meV_per_atom": 9, "magnetic_order": "none"}, "notes_on_the_results": {"notes": ["Without the coupling, neither edge is a threefold level that lies clear of the other bands, so no split-off energy is given."]}, "run_times": {"this_property": ["r²SCAN single point, 2 runs (11 atoms): 12 s (40 k-points) and 32 s (180 k-points) on 4 vCPUs (Intel Xeon).", "r²SCAN single point with band energies (11 atoms, 40 k-points, bands at 66 k-points): 10 s on 16 vCPUs (Intel Xeon).", "r²SCAN single point with band energies, 2 runs (11 atoms, 40 k-points): 15 s (bands at 11 k-points) and 24 s (bands at 38 k-points) on 4 vCPUs (Intel Xeon).", "r²SCAN+SOC single point with band energies (11 atoms, 40 k-points, with a search for the band edges over many further k-points): 29 s on 16 vCPUs (Intel Xeon).", "Together these used 16 vCPU-minutes."]}}